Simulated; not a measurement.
{"formula": "PdPtCuSb", "space_group": "F-43m", "property": "band gap", "method": {"name": "HSE06, without phonons or spin–orbit coupling, but for the values that name the coupling", "program": "dft", "known_error": "In our tests HSE06 closed several narrow gaps, of up to 0.3 eV, and an optical one of 0.75 eV. A zero can also be false where the real crystal has a lower symmetry."}, "values": {"band_gap_eV": 0.0, "band_gap_with_spin_orbit_eV": 0.0}, "structure": {"cell": {"a": 6.334}, "sites": [["Pd", "4a", 0, 0, 0], ["Pt", "4b", 0.5, 0.5, 0.5], ["Cu", "4c", 0.25, 0.25, 0.25], ["Sb", "4d", 0.75, 0.75, 0.75]], "relaxed_in": "r²SCAN", "starting_structure": "a calculated one from the Alexandria database"}, "ground_state": {"method": "r²SCAN", "program": "dft", "energy_above_hull_meV_per_atom": 117, "band_gap_eV": 0.0, "band_gap_with_spin_orbit_eV": 0.0, "magnetic_order": "none"}, "notes_on_the_results": {"notes": ["When HSE06 is made self-consistent with spin–orbit coupling, there is still no gap."]}, "run_times": {"this_property": ["HSE06 single point with band energies (4 atoms, 6×6×6 k-mesh, bands at 4 k-points): 11 s on 16 vCPUs (AMD EPYC).", "r²SCAN+SOC single point with band energies (4 atoms, 432 k-points, with a search for the band edges over many further k-points): 13 s on 4 vCPUs (AMD EPYC).", "HSE06+SOC single point with band energies (4 atoms, 6×6×6 k-mesh, bands at 1 k-point): 52 s on 16 vCPUs (AMD EPYC).", "Together these used 18 vCPU-minutes."]}}